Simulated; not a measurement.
{"formula": "Ca2LaZn2Ge2", "space_group": "R-3m", "property": "relaxed structure and formation energy", "method": {"name": "r²SCAN+rVV10", "program": "dft", "known_error": "On layered crystals in our tests, it missed measured formation enthalpies by 0.08 eV per atom and volumes by 1.9% on average. Its competing phases and elements may have used any of our builds. Put on one zero, their energies agreed within 0.13 meV per atom in nine of ten, but about one magnetic run in fifty ended in another state."}, "notes": ["A learned potential took the relaxation's first steps, and DFT finished it. No distortion of lower symmetry was looked for, except any that an order of spins or orbitals brings, so the crystal may be unstable against one.", "The hull is built from a list of measured and predicted phases of these elements, in the same method. Most of those were relaxed by a learned potential and then loosely by DFT, which in a few left the potential's cell as it was.", "The states at the Fermi level are averaged over about 0.1 eV.", "Our list of phases has no other structure of this formula, so none was compared."], "values": {"formation_energy_eV_per_atom": -0.598, "energy_above_hull_meV_per_atom": 93, "cohesive_energy_eV_per_atom": 3.48, "band_gap_eV": 0.0, "states_at_fermi_level_per_eV_per_atom": 0.5, "unenhanced_sommerfeld_coefficient_mJ_per_K2_per_mol_of_atoms": 1.18, "density_g_per_cm3": 4.51, "volume_Å3_per_atom": 26.04, "magnetic_order": "none", "dimensions_of_bonding": 2, "is_polar": false, "nearest_neighbours_Å": {"Zn–Ge": 2.43, "Ca–Ge": 3.18, "La–Zn": 3.25}, "neighbours": {"Ca": "3 Ge at 3.18 Å and 3 Zn at 3.20 Å", "La": "6 Zn at 3.25 Å and 6 Ge at 3.27 Å", "Zn": "3 Ge at 2.43 Å, 3 Ca at 3.20 Å and 3 La at 3.25 Å", "Ge": "3 Zn at 2.43 Å, 3 Ca at 3.18 Å and 3 La at 3.27 Å"}, "lowest_mixture_of_other_formulas": [{"formula": "Ca2Ge", "space_group": "Pnma", "share_of_atoms": 0.377, "formation_energy_eV_per_atom": -0.733, "structure_is_from": "the Materials Project"}, {"formula": "LaZnGe", "space_group": "P6_3/mmc", "share_of_atoms": 0.377, "formation_energy_eV_per_atom": -0.809, "structure_is_by_analogy": true}, {"formula": "La3Zn22", "space_group": "I4_1/amd", "share_of_atoms": 0.143, "formation_energy_eV_per_atom": -0.314, "structure_is_from": "the Materials Project"}, {"formula": "CaZnGe", "space_group": "P6_3/mmc", "share_of_atoms": 0.103, "formation_energy_eV_per_atom": -0.627, "structure_is_from": "the Materials Project"}], "energy_above_that_mixture_meV_per_atom": 93}, "structure": {"cell": {"a": 4.216, "c": 35.512}, "sites": [["Ca", "6c", 0, 0, 0.1193], ["La", "3a", 0, 0, 0], ["Zn", "6c", 0, 0, 0.3939], ["Ge", "6c", 0, 0, 0.2718]], "relaxed_in": "r²SCAN+rVV10", "before_relaxation": {"source": "a calculated one from the Alexandria database", "space_group": "R-3m", "cell": {"a": 4.269, "c": 35.405}, "sites": [["Ca", "6c", 0, 0, 0.1198], ["La", "3a", 0, 0, 0], ["Zn", "6c", 0, 0, 0.3945], ["Ge", "6c", 0, 0, 0.2724]]}}, "notes_on_the_results": {"notes": ["The strongest bonds, judged by their lengths, form layers, and the shortest contact between those is Ca–Ca at 4.15 Å.", "The formation energy is relative to fcc Ca, double hcp La, hcp Zn and diamond Ge.", "No lower state came from starting with parallel spins."]}, "run_times": {"relaxation_and_ground_state": ["The learned potential PET-MAD, first guess at the structure, which DFT may not use (7 atoms): 12 s on 4 vCPUs (Intel Xeon).", "r²SCAN+rVV10 single point, 4 runs (7 atoms): from 5 s (196 k-points, light settings) to 10 s (64 k-points, spin-polarised) on 4 vCPUs (AMD EPYC), summing to 30 s.", "r²SCAN+rVV10 relaxation, 2 runs (7 atoms): 9 s (242 k-points, 7 steps) and 11 s (675 k-points, 4 steps) on 16 vCPUs (AMD EPYC).", "r²SCAN+rVV10 single point with band energies (7 atoms, 338 k-points, bands at 144 k-points): 10 s on 16 vCPUs (AMD EPYC).", "Together these used 11 vCPU-minutes."]}}